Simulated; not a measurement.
{"formula": "SiC", "space_group": "R3m", "property": "refractive index and optical absorption", "method": {"name": "r²SCAN by independent particles, moved to HSE06's gap, without excitons, local fields, phonons or spin–orbit coupling", "program": "our DFT code", "known_error": "In our tests on 54 crystals with direct gaps over 1.2 eV, it missed the refractive index measured below the gap by 3% on average, while Abbe numbers were about a quarter too high, and absorption near the edge was often only half the measured."}, "notes": ["The onsets share the error of HSE06's gap. In our tests on 150 semiconductors to which it gave 1 to 4 eV, HSE06 missed the measured gap by 0.3 eV on average, and was up to about 1 eV too narrow in ionic ones.", "Coordinates of k are in the reciprocal axes of the conventional cell.", "The remaining notes are on the crystal's structure and ground state.", "The gap in r²SCAN is typically 20 to 30% too narrow, by our tests."], "caution": "The crystal's structure or ground state is in some doubt; see the notes after the results.", "values": {"refractive_index_at_long_wavelengths": 2.5, "electronic_permittivity": 6.24, "refractive_index_at_589_nm": 2.57, "refractive_index_at_589_nm_by_polarisation": {"across c": 2.55, "along c": 2.6}, "birefringence_at_long_wavelengths": 0.034, "birefringence_at_589_nm": 0.042, "abbe_number": 31, "onset_of_direct_absorption_at_1_per_μm_eV": 4.63, "onset_above_band_gap_eV": 1.74, "onset_of_direct_absorption_at_10_per_μm_eV": 5.42, "direct_absorption_at_589_nm_per_μm": 0, "efficiency_of_an_ideal_solar_cell_0.5_μm_thick_by_direct_absorption_percent": 0.0}, "measured": ["Measured on SiC (phase not stated): electronic permittivity 6.7 (approximate).", "Measured on SiC (F-43m): electronic permittivity 6.52.", "Measured on SiC (phase not stated): electronic permittivity 6.52 (300 K).", "Measured on SiC (trigonal): refractive index 2.654 (293 K).", "Measured on SiC (carborundum): refractive index 2.65 (single crystal, at 589 nm, in the basal plane).", "Measured on SiC (phase not stated): refractive index 2.6225 (single crystal, at 1064.2 nm, along c).", "Measured on SiC (phase not stated): refractive index 2.67 (infrared).", "Measured on SiC (α, P63mc): refractive index 2.654 (in the basal plane, 298 K).", "Measured on SiC (6H, P63mc): refractive index 2.69 (at 589 nm, along c).", "Measured on SiC (phase not stated): refractive index 2.6 (at 1060 nm, 298 K).", "Measured on SiC (moissanite, hexagonal, Z = 6, P63mc): refractive index 2.654 (at 589 nm, in the basal plane).", "Measured on SiC (moissanite, P63mc): refractive index 2.654 (single crystal, at 755 nm, along c).", "Measured on SiC (phase not stated): size of the birefringence 0.043 (single crystal, at 589 nm).", "Measured on SiC (6-layer polytype, P63mc): size of the birefringence 0.043 (at 589 nm, Thibault's sodium-light value)."], "structure": {"cell": {"a": 3.078, "c": 219.052}, "sites": [["Si", "3a", 0, 0, 0], ["Si", "3a", 0, 0, 0.023], ["Si", "3a", 0, 0, 0.046], ["Si", "3a", 0, 0, 0.092], ["Si", "3a", 0, 0, 0.115], ["Si", "3a", 0, 0, 0.1609], ["Si", "3a", 0, 0, 0.1839], ["Si", "3a", 0, 0, 0.2299], ["Si", "3a", 0, 0, 0.2529], ["Si", "3a", 0, 0, 0.2989], ["Si", "3a", 0, 0, 0.3219], ["Si", "3a", 0, 0, 0.3678], ["Si", "3a", 0, 0, 0.4023], ["Si", "3a", 0, 0, 0.4368], ["Si", "3a", 0, 0, 0.4713], ["Si", "3a", 0, 0, 0.5058], ["Si", "3a", 0, 0, 0.5402], ["Si", "3a", 0, 0, 0.5747], ["Si", "3a", 0, 0, 0.6092], ["Si", "3a", 0, 0, 0.6437], ["Si", "3a", 0, 0, 0.6782], ["Si", "3a", 0, 0, 0.7241], ["Si", "3a", 0, 0, 0.7471], ["Si", "3a", 0, 0, 0.7931], ["Si", "3a", 0, 0, 0.8161], ["Si", "3a", 0, 0, 0.8621], ["Si", "3a", 0, 0, 0.8851], ["Si", "3a", 0, 0, 0.931], ["Si", "3a", 0, 0, 0.954], ["C", "3a", 0, 0, 0.0086], ["C", "3a", 0, 0, 0.0316], ["C", "3a", 0, 0, 0.0546], ["C", "3a", 0, 0, 0.1006], ["C", "3a", 0, 0, 0.1236], ["C", "3a", 0, 0, 0.1695], ["C", "3a", 0, 0, 0.1925], ["C", "3a", 0, 0, 0.2385], ["C", "3a", 0, 0, 0.2615], ["C", "3a", 0, 0, 0.3075], ["C", "3a", 0, 0, 0.3305], ["C", "3a", 0, 0, 0.3765], ["C", "3a", 0, 0, 0.411], ["C", "3a", 0, 0, 0.4454], ["C", "3a", 0, 0, 0.4799], ["C", "3a", 0, 0, 0.5144], ["C", "3a", 0, 0, 0.5489], ["C", "3a", 0, 0, 0.5834], ["C", "3a", 0, 0, 0.6179], ["C", "3a", 0, 0, 0.6523], ["C", "3a", 0, 0, 0.6868], ["C", "3a", 0, 0, 0.7328], ["C", "3a", 0, 0, 0.7558], ["C", "3a", 0, 0, 0.8017], ["C", "3a", 0, 0, 0.8247], ["C", "3a", 0, 0, 0.8707], ["C", "3a", 0, 0, 0.8937], ["C", "3a", 0, 0, 0.9397], ["C", "3a", 0, 0, 0.9627]], "relaxed_in": "r²SCAN", "starting_structure": "a calculated one from the Materials Project"}, "ground_state": {"method": "r²SCAN", "program": "our DFT code", "energy_above_hull_meV_per_atom": 0, "magnetic_order": "none"}, "notes_on_the_results": {"notes": ["Every transition is moved up by 0.58 eV, which makes the least direct gap 4.10 eV, as in HSE06. The band gap in HSE06 is 2.88 eV, and without phonons nothing is absorbed between the two.", "The transition across r²SCAN's least direct gap, at the zone-boundary point k = (0.5, 0, 0.5), is weak: its Kane energy 2|p|²/m is 0.05 eV, as a mean over polarisations (0.07 across c and 0.00 along c). Several states lie at each end, and the Kane energy is summed over those at one end. The first transition at that point whose mean Kane energy is 1 eV or more lies 0.59 eV higher.", "Direct absorption that is under 1 per μm, but can still matter in a thick piece, begins at the least direct gap of 4.10 eV.", "The polarisations' onsets lie close together: their spread, from where one reaches 1 per μm to where all do, is 0.05 eV.", "Up to 11 eV, the mean ε₂, smoothed, has peaks of 18 at 8.1 eV and 15 at 9.4 eV.", "Sunlight (AM1.5G) offers 2.5 mA/cm² above the band gap of 2.88 eV, of which a film 500 nm thick on a mirror, with no reflection at its front, absorbs 0.0 by direct transitions. With only the radiative loss of a perfect absorber with that gap, a film's efficiency would be 0.0%. With so indirect a gap a real film also absorbs with a phonon's help, as silicon does, and could be far more efficient.", "The remaining notes are on the crystal's structure and ground state.", "Another structure of this formula is level with the crystal within the error of its estimate. The estimate rests on a stored DFT result in VASP's r²SCAN, shifted by a fit to the scale of our DFT code's r²SCAN. Only the shift depends on a structure that a learned potential relaxed."]}, "run_times": {"this_property": ["Our DFT code, HSE06 single point with band energies (58 atoms, 64 k-points, bands at 1 k-point): 5.9 min on 32 vCPUs (Intel Xeon).", "Our DFT code, r²SCAN single point with independent-particle optics, 2 runs (58 atoms, 100 k-points): 32 s (1 k-point for the optics, 89 empty bands) and 26 min (143 empty bands) on 16 vCPUs (AMD EPYC).", "Together these used 10 vCPU-hours."]}}